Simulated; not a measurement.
{"series": "Capture at the (0/-1) level of defects on a site of O in bixbyite Y₂O₃", "what_changes": "the atom that is put in", "about": "These values are gathered from the members' own records, and the series may have further members that aren't given here. A pair of members is compared in the methods that have both. The methods disagree on it if two put it in opposite orders, each by more than any stated margin, and it's otherwise too close to tell if one is within that margin. Signs are counted likewise. A percentage is null where the mean size is within the margin. Agreement between methods doesn't show that they're right.", "quantities": [{"quantity": "the level above the valence band, in eV", "methods_and_checks": ["DFT, in supercells of 120 to 224 sites, with the screened hybrid HSE06, r²SCAN with 1/ε∞ of exact exchange (DD-r²SCAN), the middle-range hybrid HISS and plain r²SCAN. Each has its own band edges and its own curves, along the line between the two charges' minima. A small v is a vacancy. HSE06's levels passed their lab check, missing 55 measured ones, mostly in Si, Ge and GaN, by 0.13 eV on average (10% of the gap), while HISS's and r²SCAN's failed it. HSE06's differences within a host missed by 0.14 eV, nearly their own mean size, its only three in oxides were about 0.4 eV too shallow, and no gate oxide or silicon nitride was checked."], "members": [{"member": "v_O", "HSE06": 5.39, "DD-r²SCAN": 6.1, "HISS": 6.1, "r²SCAN": 4.55}, {"member": "N_O", "HSE06": 2.44, "DD-r²SCAN": 3.29, "HISS": 3.19, "r²SCAN": 1.71}, {"member": "Cl_O", "note": "Its own record has further notes.", "HSE06": 5.16, "DD-r²SCAN": 5.89, "HISS": 5.86, "r²SCAN": 4.37}], "agreement": {"margin": 0.03, "all methods": {"on_each_member's_sign": {"agree": 3, "disagree": 0}, "on_each_pair's_order": {"agree": 3, "disagree": 0}}, "DD-r²SCAN against HSE06": {"on_each_member's_sign": {"agree": 3, "disagree": 0}, "on_each_pair's_order": {"agree": 3, "disagree": 0}, "mean_difference": 0.763, "mean_absolute_difference_as_percent_of_the_mean_size": 17.6, "mean_absolute_difference_in_changes_between_members_as_percent_of_their_mean_size": 4.7}, "HISS against HSE06": {"on_each_member's_sign": {"agree": 3, "disagree": 0}, "on_each_pair's_order": {"agree": 3, "disagree": 0}, "mean_difference": 0.72, "mean_absolute_difference_as_percent_of_the_mean_size": 16.6, "mean_absolute_difference_in_changes_between_members_as_percent_of_their_mean_size": 1.7}, "r²SCAN against HSE06": {"on_each_member's_sign": {"agree": 3, "disagree": 0}, "on_each_pair's_order": {"agree": 3, "disagree": 0}, "mean_difference": -0.787, "mean_absolute_difference_as_percent_of_the_mean_size": 18.2, "mean_absolute_difference_in_changes_between_members_as_percent_of_their_mean_size": 3.7}}}, {"quantity": "the mean of the two charges' relaxation energies, in eV", "methods_and_checks": ["DFT, in supercells of 120 to 224 sites, with the screened hybrid HSE06, r²SCAN with 1/ε∞ of exact exchange (DD-r²SCAN), the middle-range hybrid HISS and plain r²SCAN. Each has its own band edges and its own curves, along the line between the two charges' minima. A small v is a vacancy. These missed their lab check: 20 in HSE06, mostly in GaN, were too large by 0.17 eV on average (53% of their mean), as an offset and not a factor, though changes within a host were good to 28%."], "members": [{"member": "v_O", "note": "r²SCAN's rests on an extended curve.", "HSE06": 0.76, "DD-r²SCAN": 0.81, "HISS": 0.81, "r²SCAN": 0.7}, {"member": "N_O", "DD-r²SCAN": 1.13, "HISS": 1.15}, {"member": "Cl_O", "note": "Its own record has further notes. HSE06's, DD-r²SCAN's, HISS's and r²SCAN's rest on an extended curve.", "HSE06": 1.24, "DD-r²SCAN": 1.35, "HISS": 1.35, "r²SCAN": 1.17}]}, {"quantity": "the classical barrier to capturing an electron, in eV, where the level is in the gap and the curves give one under 2.5", "methods_and_checks": ["DFT, in supercells of 120 to 224 sites, with the screened hybrid HSE06, r²SCAN with 1/ε∞ of exact exchange (DD-r²SCAN), the middle-range hybrid HISS and plain r²SCAN. Each has its own band edges and its own curves, along the line between the two charges' minima. A small v is a vacancy. These missed their lab check: half of 16 in HSE06 were 0.12 to 2.3 eV where the measured activation energy is under 0.09, so a high one doesn't show that the real capture is slow."], "members": [{"member": "v_O", "HSE06": 0.08, "DD-r²SCAN": 0.0, "HISS": 0.07}, {"member": "N_O"}, {"member": "Cl_O", "note": "Its own record has further notes. DD-r²SCAN's and r²SCAN's rest on an extended curve.", "DD-r²SCAN": 0.03}]}, {"quantity": "the classical barrier to capturing a hole, in eV, where the level is in the gap and the curves give one under 2.5", "methods_and_checks": ["DFT, in supercells of 120 to 224 sites, with the screened hybrid HSE06, r²SCAN with 1/ε∞ of exact exchange (DD-r²SCAN), the middle-range hybrid HISS and plain r²SCAN. Each has its own band edges and its own curves, along the line between the two charges' minima. A small v is a vacancy. These missed their lab check: half of 16 in HSE06 were 0.12 to 2.3 eV where the measured activation energy is under 0.09, so a high one doesn't show that the real capture is slow."], "members": [{"member": "v_O", "note": "HSE06's is over 2.5."}, {"member": "N_O", "note": "DD-r²SCAN's rests on an extended curve."}, {"member": "Cl_O", "note": "Its own record has further notes. HSE06's is over 2.5. r²SCAN's rests on an extended curve."}]}]}